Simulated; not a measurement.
{"material": "amorphous Al₀.₉Si₀.₁O₁.₅₅ on InSb", "family": "amorphous insulators on silicon, germanium and other cubic channels", "design": {"channel": "InSb", "host": "Al", "guest": "Si", "share": 0.1, "nitrogen": 0}, "what": "one periodic stack of amorphous Al₀.₉Si₀.₁O₁.₅₅ and InSb(001), with two interfaces", "formula": "Al76In48O142Sb40Si8", "method": "A stack is periodic, with two abrupt interfaces on InSb(001), and has no native oxide, interlayer, hydrogen or fixed charge. Both of the channel's faces end in In. The insulator has just enough extra anions to take the electrons of the faces' cut bonds. The insulator was melted and quenched between the faces by the learned potential PET-MAD, with every mass set to 25 u, under restraints that keep the channel whole, its back bonds free of anions, the anions apart and the film unpolarised. Then r²SCAN relaxed it for up to about eight steps at one k-point, with the channel's inner planes held, and lined up the two sides by the potentials at their atoms. The insulator's edges are medians over 6 cells of the glass alone, which PET-MAD quenched and r²SCAN relaxed. They are from PBE0 with 1/ε∞ of exact exchange, in one snapshot of PET-MAD's zero-point and 300 K vibrations. The channel's edges are HSE06's at r²SCAN's lattice, with the valence edge raised as spin–orbit coupling raises r²SCAN's. The code is our DFT code, but for the channel's lattice and spin–orbit shift and the glass's ε∞, which are VASP's.", "check_against_measurements": {"summary": "This method failed its check, against internal photoemission from one group on 12 channels and photoemission from seven groups on silicon. Between channels, a change in the insulator's conduction edge over the channel's valence edge was 0.68 eV off (root mean square), where 0.5 was allowed and predicting no change gives 0.70. A change of insulator was 0.69 eV off for electrons, against 0.64, and 0.87 for holes, against 0.92. Without silica, both were about twice as far off as predicting no change. Against internal photoemission, the conduction edges of insulators other than silica lay 0.5 eV too low on silicon, on average, and 0.5 eV too high on germanium. Barriers for holes were 0.7 eV too high on average, and Al₂O₃'s and HfO₂'s on silicon 0.9 to 2.3 eV too high. Nine of the alloy channels weren't compared, SiGe among them. The channel's gap, which the barrier for electrons subtracts, is unchecked, as are the density, the permittivity and the bonds.", "properties": {}}, "caveats": ["The potential feels no long-range field, and it sets where the ions near the interface end up, and so the interface's dipole. Melting eight pairs again in r²SCAN moved their mean barriers by up to 0.7 eV, and the standard errors leave that out.", "A stack has a gap if r²SCAN gives it over 0.3 eV at its one k-point. The others are averaged in, and the mean is unsound if they are the majority.", "By our own rule, a cell is partly crystallised if its cations' strongest Bragg peak is over half a perfect crystal's. Glassy ones have 0.15 to 0.4 of it, and some lie between.", "The hybrid's gaps of these glasses can miss those of real films by about 2 eV either way. Silica's is 9.9 eV against a measured 8.9 (Afanas'ev and Stesmans, 2000)."], "caution": "Some of these results are doubtful; see the notes after them.", "against_photoemission": "This very pair wasn't compared. In the check's Al₂O₃ on InSb, the insulator's conduction edge over the channel's valence edge is 0.12 eV above one group's measured value, and the barrier for holes is 0.94 eV above what follows from that group's gap of the insulator. This design may miss by another amount.", "this_stack": {"electron_barrier_ev": 3.306, "hole_barrier_ev": 4.179, "r2scan_gap_at_one_k_point_ev": 0.924}, "mean_of_all_stacks": {"electron_barrier_ev": 3.342, "hole_barrier_ev": 4.142, "percent_with_a_gap": 100.0}, "partly_crystallised": false, "strongest_bragg_peak_of_the_cations": 0.23, "mean_atom_of_the_channel_faces": {"bonds_to_insulator_anions": 2.312, "bonds_to_insulator_cations": 0.5, "bonds_along_the_face": 0.0, "share_with_under_four_bonds": 0.125}, "largest_force_left_ev_angstrom": 0.066, "quench_ps": 13.8, "structure_from_learned_potential": {"lattice_angstrom": [[13.113, 0.0, 0.0], [0.0, 13.113, 0.0], [0.0, 0.0, 33.854]], "sites_fractional": [["In", 0.0222, 0.0307, 0.4809], ["In", 0.2519, 0.2051, 0.4754], ["In", 0.9763, 0.4673, 0.4582], ["In", 0.277, 0.7762, 0.4771], ["In", 0.4827, 0.9555, 0.494], ["In", 0.7734, 0.2356, 0.4828], ["In", 0.4792, 0.4888, 0.5027], ["In", 0.7863, 0.7728, 0.4876], ["Sb", 0.1432, 0.3636, 0.4298], ["Sb", 0.3941, 0.1018, 0.4323], ["Sb", 0.1219, 0.8775, 0.4363], ["Sb", 0.3898, 0.6219, 0.4382], ["Sb", 0.6189, 0.3701, 0.4464], ["Sb", 0.8838, 0.1233, 0.4273], ["Sb", 0.6239, 0.8663, 0.4388], ["Sb", 0.8646, 0.6319, 0.4324], ["In", 0.0041, 0.2543, 0.3834], ["In", 0.2492, 0.0, 0.3866], ["In", 0.0003, 0.7526, 0.3867], ["In", 0.2581, 0.5079, 0.3868], ["In", 0.5005, 0.2519, 0.3891], ["In", 0.7417, 0.9938, 0.3885], ["In", 0.5034, 0.7525, 0.3871], ["In", 0.7358, 0.49, 0.3896], ["Sb", 0.125, 0.125, 0.3389], ["Sb", 0.375, 0.375, 0.3389], ["Sb", 0.125, 0.625, 0.3389], ["Sb", 0.375, 0.875, 0.3389], ["Sb", 0.625, 0.125, 0.3389], ["Sb", 0.875, 0.375, 0.3389], ["Sb", 0.625, 0.625, 0.3389], ["Sb", 0.875, 0.875, 0.3389], ["In", 0.0, 0.0, 0.2905], ["In", 0.25, 0.25, 0.2905], ["In", 0.0, 0.5, 0.2905], ["In", 0.25, 0.75, 0.2905], ["In", 0.5, 0.0, 0.2905], ["In", 0.75, 0.25, 0.2905], ["In", 0.5, 0.5, 0.2905], ["In", 0.75, 0.75, 0.2905], ["Sb", 0.125, 0.375, 0.2421], ["Sb", 0.375, 0.125, 0.2421], ["Sb", 0.125, 0.875, 0.2421], ["Sb", 0.375, 0.625, 0.2421], ["Sb", 0.625, 0.375, 0.2421], ["Sb", 0.875, 0.125, 0.2421], ["Sb", 0.625, 0.875, 0.2421], ["Sb", 0.875, 0.625, 0.2421], ["In", 0.0, 0.25, 0.1937], ["In", 0.25, 0.0, 0.1937], ["In", 0.0, 0.75, 0.1937], ["In", 0.25, 0.5, 0.1937], ["In", 0.5, 0.25, 0.1937], ["In", 0.75, 0.0, 0.1937], ["In", 0.5, 0.75, 0.1937], ["In", 0.75, 0.5, 0.1937], ["Sb", 0.125, 0.125, 0.1452], ["Sb", 0.375, 0.375, 0.1452], ["Sb", 0.125, 0.625, 0.1452], ["Sb", 0.375, 0.875, 0.1452], ["Sb", 0.625, 0.125, 0.1452], ["Sb", 0.875, 0.375, 0.1452], ["Sb", 0.625, 0.625, 0.1452], ["Sb", 0.875, 0.875, 0.1452], ["In", 0.0016, 0.0008, 0.0977], ["In", 0.2634, 0.2382, 0.0961], ["In", 0.999, 0.4991, 0.099], ["In", 0.251, 0.751, 0.0969], ["In", 0.4945, 0.0056, 0.094], ["In", 0.7442, 0.2554, 0.0952], ["In", 0.5041, 0.4969, 0.0952], ["In", 0.749, 0.7516, 0.0975], ["Sb", 0.1219, 0.3639, 0.057], ["Sb", 0.3898, 0.1364, 0.0378], ["Sb", 0.1344, 0.8863, 0.0493], ["Sb", 0.3802, 0.6324, 0.0483], ["Sb", 0.6421, 0.3944, 0.0442], ["Sb", 0.8837, 0.1314, 0.0499], ["Sb", 0.6351, 0.8856, 0.0494], ["Sb", 0.8808, 0.6298, 0.0518], ["In", 0.0232, 0.2343, 0.0007], ["In", 0.2427, 0.013, 0.9947], ["In", 0.9912, 0.7742, 0.0075], ["In", 0.2427, 0.493, 0.0138], ["In", 0.5151, 0.2975, 0.9874], ["In", 0.7834, 0.9931, 0.001], ["In", 0.533, 0.7412, 0.0033], ["In", 0.7666, 0.5468, 0.9894], ["Al", 0.4577, 0.9049, 0.7717], ["O", 0.3729, 0.8089, 0.7469], ["O", 0.5318, 0.3448, 0.6638], ["O", 0.8999, 0.8459, 0.9107], ["O", 0.6291, 0.2454, 0.9482], ["O", 0.6505, 0.1077, 0.7349], ["O", 0.9282, 0.0747, 0.5275], ["O", 0.5021, 0.8253, 0.954], ["Al", 0.2903, 0.9491, 0.6261], ["O", 0.1028, 0.4592, 0.6195], ["O", 0.8563, 0.0314, 0.8743], ["Al", 0.3091, 0.3846, 0.5438], ["O", 0.0952, 0.9745, 0.9369], ["O", 0.8558, 0.9149, 0.4861], ["O", 0.6384, 0.8816, 0.709], ["Al", 0.7114, 0.3325, 0.9211], ["Si", 0.5558, 0.6305, 0.6587], ["O", 0.6599, 0.9461, 0.8635], ["Al", 0.5861, 0.5345, 0.7433], ["Al", 0.162, 0.9632, 0.7417], ["O", 0.9355, 0.4792, 0.5586], ["O", 0.3292, 0.9204, 0.6751], ["Si", 0.6166, 0.5367, 0.5785], ["O", 0.5008, 0.293, 0.8565], ["O", 0.1004, 0.3412, 0.691], ["Al", 0.8537, 0.5885, 0.5692], ["O", 0.1561, 0.9511, 0.7909], ["O", 0.9561, 0.8156, 0.7457], ["Al", 0.6969, 0.9624, 0.7469], ["O", 0.2836, 0.7909, 0.826], ["O", 0.5402, 0.5439, 0.6934], ["O", 0.1501, 0.9684, 0.6319], ["O", 0.911, 0.4376, 0.6693], ["O", 0.0028, 0.3405, 0.7793], ["Al", 0.189, 0.9211, 0.9083], ["O", 0.3319, 0.7478, 0.897], ["Al", 0.4174, 0.1023, 0.8233], ["O", 0.291, 0.9166, 0.9443], ["Al", 0.0939, 0.2149, 0.7122], ["Al", 0.8419, 0.3189, 0.6592], ["O", 0.2934, 0.0978, 0.6451], ["Al", 0.0976, 0.4316, 0.7882], ["Al", 0.4632, 0.553, 0.867], ["O", 0.9044, 0.6495, 0.6821], ["Al", 0.9268, 0.1641, 0.566], ["O", 0.4388, 0.169, 0.6985], ["Al", 0.3652, 0.4257, 0.9363], ["O", 0.7376, 0.5277, 0.5732], ["O", 0.716, 0.3459, 0.6508], ["O", 0.6245, 0.2576, 0.5844], ["O", 0.209, 0.2453, 0.7377], ["O", 0.1292, 0.8106, 0.8881], ["O", 0.9541, 0.6258, 0.605], ["O", 0.7241, 0.0999, 0.521], ["O", 0.8433, 0.1941, 0.6805], ["Al", 0.0649, 0.5222, 0.8575], ["O", 0.4274, 0.1666, 0.7749], ["Al", 0.3926, 0.842, 0.926], ["Al", 0.7706, 0.8038, 0.5753], ["Al", 0.8344, 0.9626, 0.6176], ["Al", 0.8142, 0.7925, 0.946], ["Al", 0.2974, 0.8162, 0.7051], ["O", 0.2848, 0.6981, 0.681], ["O", 0.2448, 0.492, 0.6796], ["Al", 0.7791, 0.1462, 0.7231], ["Al", 0.6273, 0.2402, 0.8485], ["O", 0.1533, 0.4244, 0.8367], ["Al", 0.3311, 0.7016, 0.6318], ["Al", 0.0434, 0.5383, 0.583], ["O", 0.9736, 0.4697, 0.8913], ["Al", 0.8459, 0.1367, 0.9122], ["O", 0.2995, 0.3784, 0.5959], ["Al", 0.2783, 0.3982, 0.8524], ["Si", 0.6358, 0.0118, 0.8241], ["O", 0.8507, 0.8157, 0.6208], ["O", 0.3672, 0.376, 0.7266], ["O", 0.3034, 0.3012, 0.6636], ["O", 0.7536, 0.8344, 0.7607], ["Al", 0.2881, 0.1603, 0.7645], ["Al", 0.2206, 0.7225, 0.8684], ["O", 0.553, 0.4375, 0.5626], ["O", 0.1986, 0.1952, 0.5919], ["Si", 0.9375, 0.239, 0.7753], ["O", 0.5888, 0.9533, 0.7844], ["Al", 0.8641, 0.8109, 0.7889], ["O", 0.3636, 0.4029, 0.812], ["O", 0.2794, 0.594, 0.6061], ["O", 0.8552, 0.4703, 0.9474], ["Al", 0.5064, 0.3874, 0.8141], ["O", 0.3863, 0.1213, 0.8747], ["O", 0.2534, 0.4536, 0.9584], ["O", 0.5983, 0.545, 0.6265], ["O", 0.6591, 0.4187, 0.7308], ["O", 0.6236, 0.1416, 0.6557], ["Al", 0.0569, 0.7585, 0.7168], ["Al", 0.6157, 0.2628, 0.6375], ["O", 0.3836, 0.9746, 0.8078], ["O", 0.6297, 0.7202, 0.6768], ["O", 0.5667, 0.4908, 0.8424], ["O", 0.4939, 0.4768, 0.772], ["Si", 0.5665, 0.5347, 0.9465], ["O", 0.964, 0.1291, 0.9374], ["Al", 0.7022, 0.4763, 0.8481], ["O", 0.7747, 0.4597, 0.8023], ["O", 0.8178, 0.2576, 0.5507], ["O", 0.43, 0.2095, 0.5923], ["O", 0.817, 0.8151, 0.8418], ["O", 0.9325, 0.0006, 0.6499], ["Al", 0.256, 0.6097, 0.5531], ["O", 0.5603, 0.1098, 0.8308], ["O", 0.3289, 0.5123, 0.53], ["O", 0.879, 0.5117, 0.7378], ["O", 0.2821, 0.2799, 0.875], ["O", 0.8489, 0.8489, 0.991], ["O", 0.4763, 0.7928, 0.804], ["O", 0.4249, 0.334, 0.5249], ["O", 0.0075, 0.5241, 0.8083], ["Al", 0.0288, 0.3829, 0.6514], ["Al", 0.2454, 0.1369, 0.8664], ["O", 0.4799, 0.8408, 0.5475], ["O", 0.8136, 0.2592, 0.7565], ["O", 0.9491, 0.2848, 0.6305], ["O", 0.6824, 0.8076, 0.5319], ["Al", 0.7949, 0.9059, 0.8815], ["O", 0.6582, 0.4521, 0.9395], ["O", 0.0098, 0.2721, 0.5498], ["O", 0.8393, 0.7063, 0.5472], ["O", 0.304, 0.8172, 0.6067], ["Al", 0.1324, 0.2198, 0.5467], ["O", 0.6361, 0.6508, 0.7548], ["O", 0.7646, 0.075, 0.9482], ["Al", 0.3755, 0.709, 0.7855], ["O", 0.4129, 0.2962, 0.9379], ["Al", 0.9373, 0.9545, 0.7437], ["O", 0.5636, 0.6303, 0.5548], ["O", 0.2165, 0.3068, 0.5236], ["O", 0.3655, 0.4676, 0.8858], ["Al", 0.7227, 0.3606, 0.7707], ["O", 0.2575, 0.0564, 0.7306], ["Al", 0.5076, 0.3054, 0.5641], ["O", 0.7152, 0.9633, 0.6422], ["O", 0.5601, 0.0242, 0.9331], ["Al", 0.6696, 0.7589, 0.7297], ["Al", 0.8169, 0.9989, 0.5225], ["O", 0.8394, 0.2791, 0.9207], ["O", 0.7423, 0.0467, 0.8041], ["O", 0.7793, 0.5748, 0.8696], ["O", 0.236, 0.9863, 0.8674], ["O", 0.474, 0.8683, 0.8836], ["Al", 0.6461, 0.1193, 0.9292], ["Al", 0.9084, 0.3563, 0.5392], ["O", 0.6494, 0.7907, 0.6047], ["O", 0.8084, 0.9338, 0.5676], ["Al", 0.2301, 0.5969, 0.7144], ["Al", 0.7123, 0.1567, 0.5686], ["Al", 0.1433, 0.1048, 0.6253], ["Al", 0.2432, 0.4729, 0.6277], ["O", 0.289, 0.7312, 0.5373], ["Al", 0.885, 0.5405, 0.7866], ["O", 0.4549, 0.9962, 0.7301], ["O", 0.2016, 0.451, 0.7543], ["O", 0.9181, 0.1721, 0.814], ["O", 0.0751, 0.1469, 0.6682], ["O", 0.1723, 0.8403, 0.7204], ["Al", 0.4185, 0.7768, 0.8518], ["O", 0.7108, 0.8538, 0.9222], ["Si", 0.0817, 0.0976, 0.9344], ["O", 0.2679, 0.1407, 0.8146], ["Al", 0.6404, 0.4442, 0.6767], ["O", 0.6984, 0.1651, 0.8839], ["Al", 0.3589, 0.0477, 0.6932], ["O", 0.4056, 0.642, 0.8356], ["O", 0.8642, 0.6703, 0.799], ["Al", 0.3103, 0.2333, 0.6182], ["Al", 0.8683, 0.0517, 0.8229], ["O", 0.1299, 0.5761, 0.5492], ["O", 0.1585, 0.6107, 0.866], ["Al", 0.8786, 0.5684, 0.9111], ["O", 0.8157, 0.6599, 0.9444], ["O", 0.0323, 0.3378, 0.9588], ["O", 0.7425, 0.534, 0.6783], ["Al", 0.355, 0.4674, 0.7654], ["Al", 0.2321, 0.3696, 0.7094], ["O", 0.4763, 0.0919, 0.5226], ["O", 0.0215, 0.1159, 0.5988], ["O", 0.9178, 0.9476, 0.7956], ["Al", 0.5848, 0.9058, 0.912], ["O", 0.6142, 0.6129, 0.9799], ["Al", 0.933, 0.7252, 0.6415], ["O", 0.1091, 0.6405, 0.7239], ["Al", 0.0107, 0.7669, 0.9087], ["Al", 0.5797, 0.7648, 0.5601], ["O", 0.6232, 0.3092, 0.8003], ["O", 0.3293, 0.9069, 0.5057], ["Al", 0.3486, 0.8537, 0.5559], ["Al", 0.9379, 0.3747, 0.9285], ["O", 0.0269, 0.802, 0.666], ["Al", 0.4212, 0.3012, 0.6894], ["O", 0.8807, 0.3717, 0.4895], ["O", 0.0344, 0.7201, 0.9551], ["O", 0.5979, 0.0638, 0.5869], ["Si", 0.6131, 0.0338, 0.6336], ["O", 0.4698, 0.4718, 0.965], ["Al", 0.6263, 0.8512, 0.6547], ["Al", 0.459, 0.0781, 0.5721], ["Al", 0.9453, 0.1409, 0.6445], ["O", 0.1361, 0.1314, 0.9775], ["O", 0.4615, 0.6869, 0.639], ["O", 0.5298, 0.9496, 0.6455], ["O", 0.822, 0.1151, 0.6007], ["O", 0.8218, 0.0184, 0.7299], ["O", 0.1366, 0.1276, 0.508], ["O", 0.9919, 0.1724, 0.7411], ["O", 0.046, 0.9827, 0.7148], ["Al", 0.5143, 0.115, 0.7379], ["Si", 0.8573, 0.5402, 0.6929], ["O", 0.36, 0.9873, 0.5826], ["Al", 0.0461, 0.9361, 0.6637], ["O", 0.1403, 0.1448, 0.8976], ["O", 0.6991, 0.3553, 0.87], ["Al", 0.4073, 0.2473, 0.8897], ["Al", 0.8421, 0.6853, 0.8498], ["O", 0.9498, 0.6645, 0.8808], ["O", 0.3275, 0.6032, 0.7556], ["Al", 0.2574, 0.9309, 0.821], ["O", 0.5268, 0.5974, 0.9088]]}, "structure_after_r2scan": {"lattice_angstrom": [[13.113, 0.0, 0.0], [0.0, 13.113, 0.0], [0.0, 0.0, 33.854]], "sites_fractional": [["In", 0.0213, 0.023, 0.4809], ["In", 0.2452, 0.204, 0.4736], ["In", 0.9796, 0.4613, 0.4632], ["In", 0.2781, 0.7666, 0.4779], ["In", 0.4854, 0.9439, 0.4956], ["In", 0.7708, 0.2275, 0.4843], ["In", 0.4812, 0.4789, 0.5041], ["In", 0.7869, 0.7612, 0.4885], ["Sb", 0.1427, 0.3627, 0.4299], ["Sb", 0.3942, 0.0983, 0.4348], ["Sb", 0.1244, 0.8716, 0.4371], ["Sb", 0.3936, 0.6156, 0.4394], ["Sb", 0.6196, 0.3644, 0.4477], ["Sb", 0.8836, 0.1193, 0.428], ["Sb", 0.6261, 0.8599, 0.4398], ["Sb", 0.87, 0.6238, 0.4336], ["In", 0.0017, 0.2527, 0.3837], ["In", 0.2494, 0.9992, 0.3873], ["In", 0.9997, 0.7508, 0.387], ["In", 0.2591, 0.5083, 0.3871], ["In", 0.4973, 0.2483, 0.3898], ["In", 0.74, 0.9913, 0.3888], ["In", 0.5021, 0.7508, 0.3876], ["In", 0.7361, 0.4885, 0.3903], ["Sb", 0.125, 0.125, 0.3389], ["Sb", 0.375, 0.375, 0.3389], ["Sb", 0.125, 0.625, 0.3389], ["Sb", 0.375, 0.875, 0.3389], ["Sb", 0.625, 0.125, 0.3389], ["Sb", 0.875, 0.375, 0.3389], ["Sb", 0.625, 0.625, 0.3389], ["Sb", 0.875, 0.875, 0.3389], ["In", 0.0, 0.0, 0.2905], ["In", 0.25, 0.25, 0.2905], ["In", 0.0, 0.5, 0.2905], ["In", 0.25, 0.75, 0.2905], ["In", 0.5, 0.0, 0.2905], ["In", 0.75, 0.25, 0.2905], ["In", 0.5, 0.5, 0.2905], ["In", 0.75, 0.75, 0.2905], ["Sb", 0.125, 0.375, 0.2421], ["Sb", 0.375, 0.125, 0.2421], ["Sb", 0.125, 0.875, 0.2421], ["Sb", 0.375, 0.625, 0.2421], ["Sb", 0.625, 0.375, 0.2421], ["Sb", 0.875, 0.125, 0.2421], ["Sb", 0.625, 0.875, 0.2421], ["Sb", 0.875, 0.625, 0.2421], ["In", 0.0, 0.25, 0.1937], ["In", 0.25, 0.0, 0.1937], ["In", 0.0, 0.75, 0.1937], ["In", 0.25, 0.5, 0.1937], ["In", 0.5, 0.25, 0.1937], ["In", 0.75, 0.0, 0.1937], ["In", 0.5, 0.75, 0.1937], ["In", 0.75, 0.5, 0.1937], ["Sb", 0.125, 0.125, 0.1452], ["Sb", 0.375, 0.375, 0.1452], ["Sb", 0.125, 0.625, 0.1452], ["Sb", 0.375, 0.875, 0.1452], ["Sb", 0.625, 0.125, 0.1452], ["Sb", 0.875, 0.375, 0.1452], ["Sb", 0.625, 0.625, 0.1452], ["Sb", 0.875, 0.875, 0.1452], ["In", 0.9998, 0.0016, 0.0978], ["In", 0.2683, 0.2345, 0.096], ["In", 0.9979, 0.4995, 0.0995], ["In", 0.2505, 0.7509, 0.097], ["In", 0.4946, 0.0064, 0.0935], ["In", 0.7474, 0.2517, 0.0952], ["In", 0.5005, 0.4991, 0.095], ["In", 0.7512, 0.7491, 0.0972], ["Sb", 0.1265, 0.3656, 0.0594], ["Sb", 0.388, 0.1313, 0.0355], ["Sb", 0.1292, 0.8816, 0.0493], ["Sb", 0.3731, 0.6302, 0.0464], ["Sb", 0.6384, 0.389, 0.0448], ["Sb", 0.8815, 0.127, 0.0479], ["Sb", 0.6355, 0.8839, 0.0495], ["Sb", 0.8746, 0.6187, 0.0503], ["In", 0.031, 0.2361, 0.0051], ["In", 0.2364, 0.0049, 0.994], ["In", 0.9888, 0.7631, 0.0083], ["In", 0.2354, 0.4922, 0.0104], ["In", 0.5202, 0.2875, 0.9865], ["In", 0.7836, 0.9825, 0.9996], ["In", 0.528, 0.7412, 0.0052], ["In", 0.752, 0.5312, 0.9889], ["Al", 0.4557, 0.8911, 0.7729], ["O", 0.3707, 0.7949, 0.7481], ["O", 0.5315, 0.3311, 0.665], ["O", 0.8968, 0.8281, 0.9116], ["O", 0.6393, 0.2408, 0.9481], ["O", 0.6493, 0.094, 0.736], ["O", 0.9285, 0.0625, 0.5282], ["O", 0.5015, 0.8212, 0.9546], ["Al", 0.291, 0.9368, 0.6271], ["O", 0.1028, 0.4464, 0.6205], ["O", 0.8557, 0.0142, 0.8739], ["Al", 0.3101, 0.3743, 0.5451], ["O", 0.1018, 0.9692, 0.9414], ["O", 0.8548, 0.9036, 0.4866], ["O", 0.6387, 0.8687, 0.71], ["Al", 0.7224, 0.3393, 0.9249], ["Si", 0.5554, 0.6164, 0.6597], ["O", 0.6583, 0.9321, 0.8644], ["Al", 0.5845, 0.5205, 0.7445], ["Al", 0.1602, 0.9502, 0.7425], ["O", 0.9363, 0.4671, 0.5595], ["O", 0.3291, 0.9071, 0.676], ["Si", 0.6176, 0.5229, 0.5797], ["O", 0.5013, 0.2804, 0.8574], ["O", 0.1002, 0.3276, 0.6917], ["Al", 0.8552, 0.5767, 0.5702], ["O", 0.1534, 0.938, 0.7917], ["O", 0.9551, 0.8007, 0.7454], ["Al", 0.6968, 0.9488, 0.7492], ["O", 0.2801, 0.7807, 0.8278], ["O", 0.5399, 0.5299, 0.6944], ["O", 0.1502, 0.955, 0.6321], ["O", 0.9105, 0.424, 0.6701], ["O", 0.0013, 0.3263, 0.7817], ["Al", 0.1868, 0.911, 0.9099], ["O", 0.3294, 0.7374, 0.8983], ["Al", 0.4175, 0.0889, 0.8243], ["O", 0.2902, 0.9059, 0.945], ["Al", 0.0941, 0.2013, 0.7126], ["Al", 0.8419, 0.3047, 0.6603], ["O", 0.2936, 0.0839, 0.6458], ["Al", 0.0965, 0.4176, 0.7901], ["Al", 0.4592, 0.5427, 0.8678], ["O", 0.9048, 0.6353, 0.6822], ["Al", 0.9274, 0.1517, 0.5668], ["O", 0.4383, 0.1549, 0.6995], ["Al", 0.3603, 0.4148, 0.9371], ["O", 0.7388, 0.5161, 0.5745], ["O", 0.716, 0.3321, 0.6521], ["O", 0.6248, 0.2438, 0.5856], ["O", 0.2086, 0.2309, 0.7382], ["O", 0.1253, 0.801, 0.8901], ["O", 0.9566, 0.6141, 0.6054], ["O", 0.7244, 0.0886, 0.5219], ["O", 0.843, 0.1795, 0.681], ["Al", 0.0622, 0.5122, 0.859], ["O", 0.4256, 0.1531, 0.7758], ["Al", 0.3915, 0.8324, 0.9266], ["Al", 0.7707, 0.7904, 0.5759], ["Al", 0.8346, 0.949, 0.6181], ["Al", 0.8101, 0.7756, 0.9468], ["Al", 0.2967, 0.8036, 0.706], ["O", 0.2848, 0.6856, 0.6819], ["O", 0.2443, 0.4787, 0.6808], ["Al", 0.7775, 0.1317, 0.7233], ["Al", 0.6305, 0.234, 0.8512], ["O", 0.1516, 0.4138, 0.8388], ["Al", 0.3308, 0.6888, 0.6327], ["Al", 0.0448, 0.5256, 0.5837], ["O", 0.9712, 0.4586, 0.8934], ["Al", 0.8462, 0.1227, 0.9104], ["O", 0.2991, 0.3668, 0.5971], ["Al", 0.2768, 0.3863, 0.8537], ["Si", 0.6335, 0.9975, 0.8249], ["O", 0.8513, 0.8024, 0.6213], ["O", 0.3663, 0.3623, 0.7275], ["O", 0.303, 0.287, 0.6646], ["O", 0.7531, 0.8198, 0.7615], ["Al", 0.2868, 0.1466, 0.7655], ["Al", 0.2175, 0.7134, 0.87], ["O", 0.5553, 0.4231, 0.5639], ["O", 0.1999, 0.1816, 0.5921], ["Si", 0.9367, 0.2248, 0.7759], ["O", 0.5864, 0.9377, 0.7854], ["Al", 0.8641, 0.7967, 0.7892], ["O", 0.3621, 0.3896, 0.8133], ["O", 0.2774, 0.5822, 0.6071], ["O", 0.8269, 0.4406, 0.9408], ["Al", 0.5049, 0.3747, 0.8154], ["O", 0.3849, 0.1097, 0.8755], ["O", 0.2437, 0.4343, 0.9571], ["O", 0.5985, 0.531, 0.6277], ["O", 0.6585, 0.4049, 0.7318], ["O", 0.6251, 0.1282, 0.6569], ["Al", 0.0571, 0.7448, 0.7173], ["Al", 0.6155, 0.2494, 0.6387], ["O", 0.3806, 0.9619, 0.8086], ["O", 0.6279, 0.7069, 0.678], ["O", 0.5629, 0.4801, 0.8434], ["O", 0.4928, 0.4616, 0.7729], ["Si", 0.5522, 0.5332, 0.9488], ["O", 0.9631, 0.1157, 0.9359], ["Al", 0.6981, 0.4653, 0.8481], ["O", 0.7738, 0.4474, 0.8031], ["O", 0.8178, 0.2456, 0.5516], ["O", 0.4305, 0.1968, 0.5934], ["O", 0.8154, 0.8024, 0.8419], ["O", 0.9333, 0.9866, 0.6501], ["Al", 0.2558, 0.5983, 0.5538], ["O", 0.558, 0.0948, 0.8309], ["O", 0.3318, 0.5021, 0.5313], ["O", 0.8792, 0.4984, 0.7385], ["O", 0.2822, 0.2682, 0.8762], ["O", 0.8457, 0.8354, 0.9912], ["O", 0.4736, 0.7797, 0.8053], ["O", 0.4256, 0.323, 0.5261], ["O", 0.0056, 0.5102, 0.8097], ["Al", 0.0284, 0.3701, 0.6523], ["Al", 0.2446, 0.1252, 0.8673], ["O", 0.4802, 0.8259, 0.5486], ["O", 0.8133, 0.2459, 0.7569], ["O", 0.9492, 0.2713, 0.6316], ["O", 0.6822, 0.7918, 0.5327], ["Al", 0.7926, 0.8909, 0.8823], ["O", 0.6405, 0.4468, 0.9436], ["O", 0.0098, 0.2601, 0.5507], ["O", 0.8408, 0.6941, 0.5479], ["O", 0.3048, 0.8047, 0.6078], ["Al", 0.1333, 0.2096, 0.5472], ["O", 0.6335, 0.6375, 0.7556], ["O", 0.7658, 0.0627, 0.947], ["Al", 0.3746, 0.6948, 0.7865], ["O", 0.4169, 0.2891, 0.9379], ["Al", 0.9357, 0.9391, 0.7435], ["O", 0.5635, 0.6154, 0.5556], ["O", 0.2161, 0.2986, 0.5246], ["O", 0.3625, 0.457, 0.8866], ["Al", 0.7234, 0.3476, 0.7715], ["O", 0.2566, 0.0422, 0.7316], ["Al", 0.5084, 0.2919, 0.5649], ["O", 0.7159, 0.9494, 0.6432], ["O", 0.562, 0.0188, 0.9327], ["Al", 0.6677, 0.7462, 0.731], ["Al", 0.8169, 0.9872, 0.5233], ["O", 0.8416, 0.2616, 0.917], ["O", 0.7409, 0.0258, 0.8035], ["O", 0.7742, 0.5645, 0.8693], ["O", 0.2329, 0.9752, 0.8686], ["O", 0.472, 0.858, 0.8842], ["Al", 0.6496, 0.1132, 0.9285], ["Al", 0.9084, 0.344, 0.5406], ["O", 0.65, 0.7766, 0.6059], ["O", 0.8072, 0.9209, 0.5682], ["Al", 0.231, 0.5844, 0.7149], ["Al", 0.7125, 0.1433, 0.5698], ["Al", 0.1438, 0.0919, 0.6257], ["Al", 0.2427, 0.4607, 0.6288], ["O", 0.2855, 0.721, 0.5381], ["Al", 0.8842, 0.5274, 0.7873], ["O", 0.4533, 0.9822, 0.7312], ["O", 0.2009, 0.4349, 0.7562], ["O", 0.9159, 0.1554, 0.8139], ["O", 0.0757, 0.1329, 0.6687], ["O", 0.1716, 0.8276, 0.7211], ["Al", 0.4155, 0.7656, 0.8528], ["O", 0.7081, 0.8399, 0.9232], ["Si", 0.0812, 0.0918, 0.936], ["O", 0.2653, 0.1285, 0.8154], ["Al", 0.6404, 0.4306, 0.6778], ["O", 0.7, 0.1492, 0.8817], ["Al", 0.3584, 0.034, 0.6944], ["O", 0.4008, 0.6299, 0.8361], ["O", 0.8649, 0.6572, 0.7995], ["Al", 0.3104, 0.2208, 0.6191], ["Al", 0.8667, 0.0347, 0.8227], ["O", 0.1307, 0.5609, 0.5492], ["O", 0.1533, 0.6027, 0.8676], ["Al", 0.8702, 0.5512, 0.9102], ["O", 0.8144, 0.6405, 0.9457], ["O", 0.0201, 0.3387, 0.9628], ["O", 0.7419, 0.5207, 0.6794], ["Al", 0.3533, 0.4527, 0.7666], ["Al", 0.2313, 0.3558, 0.7106], ["O", 0.4798, 0.0798, 0.5243], ["O", 0.022, 0.1034, 0.5994], ["O", 0.9181, 0.9321, 0.7953], ["Al", 0.583, 0.8975, 0.913], ["O", 0.6042, 0.6116, 0.9812], ["Al", 0.9338, 0.7123, 0.642], ["O", 0.1104, 0.6277, 0.7246], ["Al", 0.0084, 0.7502, 0.9099], ["Al", 0.58, 0.7502, 0.5614], ["O", 0.6256, 0.2995, 0.8026], ["O", 0.3323, 0.8957, 0.5066], ["Al", 0.3493, 0.8416, 0.5569], ["Al", 0.9339, 0.3575, 0.9271], ["O", 0.0283, 0.7885, 0.6665], ["Al", 0.4204, 0.2874, 0.6904], ["O", 0.881, 0.3616, 0.4908], ["O", 0.0343, 0.7063, 0.9564], ["O", 0.5988, 0.0502, 0.5883], ["Si", 0.6141, 0.0202, 0.6349], ["O", 0.4542, 0.473, 0.9673], ["Al", 0.6263, 0.8378, 0.656], ["Al", 0.4597, 0.0653, 0.5736], ["Al", 0.9455, 0.1271, 0.6451], ["O", 0.134, 0.1309, 0.9784], ["O", 0.4608, 0.6715, 0.6396], ["O", 0.5302, 0.9364, 0.6466], ["O", 0.8228, 0.1019, 0.6014], ["O", 0.821, 0.0044, 0.7302], ["O", 0.1351, 0.1213, 0.507], ["O", 0.9919, 0.1605, 0.7415], ["O", 0.0448, 0.969, 0.7152], ["Al", 0.5133, 0.1005, 0.7391], ["Si", 0.8571, 0.5267, 0.6935], ["O", 0.3607, 0.9743, 0.5835], ["Al", 0.0468, 0.9228, 0.6641], ["O", 0.1409, 0.1355, 0.8987], ["O", 0.6975, 0.3494, 0.8734], ["Al", 0.4076, 0.2355, 0.8904], ["Al", 0.84, 0.6735, 0.85], ["O", 0.946, 0.6493, 0.8814], ["O", 0.3272, 0.5889, 0.7563], ["Al", 0.2544, 0.9197, 0.8222], ["O", 0.5183, 0.5928, 0.9095]]}, "definitions": "The barrier for holes is the channel's valence edge less the insulator's, and that for electrons is the insulator's conduction edge less the channel's. By our own rule, the glass's valence edge passes over one filled level for every 20 anions, which in oxides usually puts it 0.2 to 0.7 eV under the highest, and with nitrogen can put it further. Its conduction edge passes over up to as many empty levels that are spread over fewer than ten atoms.", "notes_on_the_results": {"caveats": ["The channel has next to no gap in this calculation, and any that the real one has would lower the barrier for electrons."]}, "run_times": ["r²SCAN and HSE06 on the channel's crystal in our DFT code (8 atoms): 59 s on 16 vCPUs (AMD EPYC).", "melt, quench and vibrations of the glass with PET-MAD, 6 runs (125 atoms): 2,697 to 4,099 s each on 4 vCPUs (AMD EPYC).", "r²SCAN relaxation of the glass in our DFT code, 6 runs (125 atoms): 99 to 333 s each on 16 vCPUs (AMD EPYC, Intel Xeon).", "levels of the glass in our DFT code, once with HSE06 and twice with dielectric-dependent PBE0, 6 runs (125 atoms): 133 to 356 s each on 16 vCPUs (AMD EPYC, Intel Xeon).", "melt and quench of the insulator on the channel with PET-MAD, 10 runs (314 atoms): 1,057 to 1,584 s each on 16 vCPUs (AMD EPYC, Intel Xeon).", "r²SCAN relaxation of the stack in our DFT code, 10 runs (314 atoms): 298 to 627 s each on 16 vCPUs (AMD EPYC, Intel Xeon)."]}